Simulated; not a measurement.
{"formula": "Mg2VWO6", "space_group": "P1", "property": "effective masses", "method": {"name": "r²SCAN+U without spin–orbit coupling or phonons, as the bare bands' conductivity masses, averaged over each edge's carriers at 300 K", "program": "The DFT code and BoltzTraP2 26.3.1", "known_error": "We have no test on magnets, whose masses depend strongly on the functional and the U."}, "notes": ["A carrier's mass is the harmonic mean over directions.", "The distance to the next band is the least at one k-point, among the states within 0.1 eV of the edge.", "A density-of-states mass is that of one band with both spins which would hold as many carriers.", "Spin–orbit coupling on its heavy atoms can change the masses markedly.", "The moments are held in their order, which a real crystal may have lost at 300 K. Another order, even of nearly the same energy, can halve or double a heavy mass.", "These masses can depend strongly on the U, and with the same U two codes differed by a quarter in one of our tests. Real carriers in such a crystal may hop as small polarons, which are left out.", "Coordinates of k are in the reciprocal axes of the conventional cell.", "The remaining notes are on the crystal's structure and ground state.", "The gap in r²SCAN+U may be too narrow, but a U on Mo or W can also open a gap in a crystal that is really a metal.", "The magnetic orders were compared without spin–orbit coupling, which is strong on W, and can change which is lowest.", "r²SCAN+U can choose the wrong magnetic order, or give one to a crystal that really has none."], "caution": "Some of these results are doubtful; see the notes after them.", "values": {"electron_mass_mₑ": 3.0, "electron_masses_by_direction_mₑ": {"at 18° from a": 1.9, "at 11° from the normal to the ab plane": 3.0, "at 15° from [1−10]": 6.1}, "electron_density_of_states_mass_mₑ": 1.7, "effective_density_of_conduction_states_at_300_K_per_cm3": 5.4e+19, "conduction_bottom_at": "zone-boundary point k = (0.5, 0.5, 0)", "distance_to_the_next_conduction_band_of_its_spin_eV": 0.48, "distance_to_the_conduction_bottom_of_the_other_spin_eV": 0.82, "hole_mass_mₑ": 2.8, "hole_masses_by_direction_mₑ": {"at 20° from the normal to the ab plane": 1.5, "at 22° from [1−11]": 4.4, "at 11° from b": 5.9}, "hole_density_of_states_mass_mₑ": 2.9, "effective_density_of_valence_states_at_300_K_per_cm3": 1.2e+20, "valence_top_at": "near k = (−0.09, 0.34, 0.43)", "distance_to_the_next_valence_band_of_its_spin_eV": 0.5, "distance_to_the_valence_top_of_the_other_spin_eV": 2.74}, "structure": {"cell": {"a": 5.094, "b": 5.126, "c": 5.463, "alpha": 62.51, "beta": 62.38, "gamma": 60.82}, "sites": [["Mg", "1a", 0, 0, 0], ["Mg", "1a", 0.4942, 0.5106, 0.5013], ["V", "1a", 0.7064, 0.7073, 0.8776], ["W", "1a", 0.205, 0.2076, 0.3819], ["O", "1a", 0.0894, 0.8222, 0.6691], ["O", "1a", 0.3187, 0.5929, 0.1675], ["O", "1a", 0.4147, 0.1024, 0.6558], ["O", "1a", 0.5873, 0.9261, 0.171], ["O", "1a", 0.816, 0.4286, 0.6691], ["O", "1a", 0.9432, 0.3134, 0.1715]], "relaxed_in": "r²SCAN+U (U = 1 eV on V and 3 eV on W)", "starting_structure": "a calculated one from the Materials Project"}, "ground_state": {"method": "r²SCAN+U", "program": "dft", "energy_above_hull_meV_per_atom": 63, "magnetic_order": "ferromagnetic"}, "notes_on_the_results": {"notes": ["HSE06 puts the valence top at zone-boundary point k = (0, 0, 0.5), so the holes' masses may differ from these.", "The remaining notes are on the crystal's structure and ground state.", "The lowest calculated mixture of competing phases rests on the fitted energy of W, with which that metal's compounds are usually off by 0.1 eV for each of its atoms, and seldom by over 0.3. Alloys and other metal-rich compounds of W are left out in r²SCAN+U, and one of them might lower the mixture."]}, "run_times": {"this_property": ["r²SCAN+U single point with band energies, 6 runs (10 atoms, 384 k-points, spin-polarised): from 24 s (bands at 1 k-point) to 38 s (bands at 320 k-points) on 16 vCPUs (AMD EPYC), summing to 3.4 min.", "BoltzTraP2, band interpolation and Boltzmann transport (10 atoms, 3 bands, 773 irreducible k-points): 21 s on 4 vCPUs (Intel Xeon).", "Together these used 55 vCPU-minutes."]}}